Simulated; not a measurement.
{"formula": "MgPd15In4", "space_group": "P4/mmm", "property": "electric field gradients and quadrupole couplings", "method": {"name": "r²SCAN", "program": "dft", "known_error": "In our tests on 74 crystals, 83 quadrupole couplings of various elements lay typically 10% from the measured ones, and within 25% four times in five, though small ones can be far off."}, "notes": ["Spin–orbit coupling is left out, which can move the gradients at and beside In. In our tests it moved some heavy elements' by next to nothing, and Bi's in Bi₂Se₃ by over half."], "caution": "Some of these results are doubtful; see the notes after them.", "values": {"sites": null}, "structure": {"cell": {"a": 3.982, "c": 19.968}, "sites": [["Mg", "1a", 0, 0, 0], ["Pd", "1c", 0.5, 0.5, 0], ["Pd", "2e", 0, 0.5, 0.5], ["Pd", "2h", 0.5, 0.5, 0.1973], ["Pd", "2h", 0.5, 0.5, 0.399], ["Pd", "4i", 0, 0.5, 0.0971], ["Pd", "4i", 0, 0.5, 0.2981], ["In", "2g", 0, 0, 0.1974], ["In", "2g", 0, 0, 0.3991]], "relaxed_in": "r²SCAN", "starting_structure": "a calculated one from the Alexandria database"}, "ground_state": {"method": "r²SCAN", "program": "dft", "energy_above_hull_meV_per_atom": 28, "magnetic_order": "none"}, "notes_on_the_results": {"notes": ["The gradients are for atoms at rest. Vzz is the tensor's principal value of largest size, in 10²¹ V/m², and η its asymmetry. C_Q is the size of eQVzz/h, for ¹¹⁵In, which has spin 9/2 and Q = +772 mb (Stone, IAEA, INDC(NDS)-0833, 2021). A site's number counts its element's sites in the structure's order. None is given as a value, since a gradient at In didn't settle.", "The gradient at In1 didn't settle, since its Vzz of about −0.34 changes by 0.12 on a coarser mesh of k-points.", "The gradient at In2 didn't settle, since its Vzz of about +0.15 changes by 0.11 on a coarser mesh of k-points.", "Vzz at other sites: Mg +0.05, Pd1 −2.48, Pd2 −4.05, Pd3 −4.04, Pd4 −4.62, Pd5 −3.55, Pd6 −3.95.", "At another element's site that isn't called unsure, a coarser mesh of k-points may change the gradient by up to a quarter, or by 0.04 × 10²¹ V/m² where it is small."]}, "run_times": {"this_property": ["r²SCAN single point with electric field gradients, 2 runs (20 atoms): 25 s (576 k-points) and 28 s (324 k-points) on 16 vCPUs (Intel Xeon)."]}}